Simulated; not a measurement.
{"material": "amorphous SiO₂/largely crystalline HfO₂ with an oxide layer of Ba, at 3.6×10¹⁴ cations/cm²", "family": "thinner and thicker dipole layers between amorphous silica and largely crystalline hafnia", "design": {"dopant": "Ba", "codopant": null, "share": 50, "cations": 4}, "added_cations_1e14_per_cm2": {"Ba": 3.63}, "method": "Learned potentials made this structure. NEP89 quenched the two films, and PET-MAD relaxed them, and then, with every mass set to 25 u, melted the middle of the stack at 5000 K, held it at 3200 K for 4.5 ps, cooled it to 1400 K in 9 ps and then to 100 K, and relaxed it. r²SCAN at 500 eV (PAW, Γ point, dipole correction) then relaxed it for up to 12 steps, towards 0.12 eV/Å. Atoms tagged 0 stayed where the potentials put them, and those tagged 2 moved as one body. The undoped stacks' and crystalline oxides' values were calculated beforehand in the DFT code, with the same PAW files. A threshold shift is the vacuum step of a blank, which is the same stack with a layer of HfO₂, less this stack's. The blank's layer has as many cations as this one. What HSE06 adds to the blank is taken from a blank with eight. No cell was tested for whether bonds still join the silica to the hafnia.", "check_against_measurements": "At this dose the method failed its check. With La, Al and Y, mean shifts from the blank were 0.165 V off, where predicting no shift gives 0.166, though the three came out in the measured order. From the stack with no layer, which wasn't the check's zero, they were 0.05 V off. The measured values were interpolated or scaled from other doses, and the other elements and quantities are unchecked at this one. No measured shift was compared for Ba.", "limits": "There is no silicon channel, gate metal or fixed charge, and the layer was put at the interface by hand. The potentials have no explicit long-range electrostatics. PET-MAD's energies favour large dipoles more than r²SCAN's do, so it probably exaggerates differences between layers. The slab's free faces can set its gap. The melt's height is fixed by an assumed volume for each oxide, which the added thickness mostly repeats.", "note": "This is one small glass. Its step scatters from glass to glass by 0.6 to 1.2 V, depending on the layer, so only the mean of many is a prediction. A state's shares are as the DFT code divides it among the atoms, and another division would give other shares.", "zero_of_the_shifts": "The blank only adds HfO₂ to HfO₂, which should shift nothing, yet its vacuum step lies 0.21 ± 0.05 V from that of the stack with no layer, for an unknown cause. So the zero of these shifts is unsure by about that much, and those from the blank were mostly more negative than the measured ones.", "threshold_shift_of_all_cells_V": {"mean": -0.871, "standard_error": 0.087, "cells": 127, "mean_from_the_stack_with_no_layer": -0.658}, "r2SCAN": {"vacuum_step_hafnia_less_silica_eV": -1.571, "slab_gap_eV": 3.168, "highest_filled_state_shares": {"O": 0.95, "Si": 0.04, "Hf": 0.0, "Ba": 0.01}, "lowest_empty_state_shares": {"O": 0.46, "Si": 0.0, "Hf": 0.54, "Ba": 0.0}, "threshold_shift_V": 0.0, "largest_force_left_eV_per_angstrom": 0.576, "dopants": {"Ba": {"effective_coordination_number": 5.9, "oxygen_bond_angstrom": 2.737, "share_of_its_oxygens_on_Si": 0.57, "share_of_its_oxygens_on_Hf": 0.52}}, "Si_O_Si_bridges": 44, "oxygens_on_one_Si": 8, "O_O_bonds": 0}, "structure_from_the_learned_potentials": {"cell_angstrom": [10.5, 10.5, 28.0], "elements": "O O O O O Si Si O O O O O O O Si O O Si O O O Si Si Si Si O O Si O O O Si O Si O O O O O O O Si O O O Si O Si O O Si Si O O Si O Si O O Si Si O O O Si O Si O O Si O Si Hf Hf Hf Hf Hf O O O O Hf O O Hf O Hf Hf Hf O O O O Hf O Hf O O O O O O O O O O O O O O O Hf Hf O Hf O Hf O O O Hf O Hf O O O O Hf O Hf O Hf Hf Hf O O O O O O O O O Hf Ba O O O Ba Ba Ba O", "tags": "11101111001111100001111010001011000001101101100001000001001011000110000121212121212221212211122211122221221121121221221211112211111121221221221111111111", "positions_angstrom": [[3.547, 8.403, 13.093], [2.371, 8.93, 10.753], [2.029, 4.587, 10.052], [6.349, 4.383, 5.727], [6.866, 9.075, 9.115], [3.002, 7.787, 11.707], [1.721, 4.933, 11.617], [4.358, 7.312, 10.932], [3.03, 7.819, 6.079], [0.044, 4.913, 8.458], [10.439, 0.298, 9.997], [8.201, 4.023, 12.172], [7.94, 0.428, 10.814], [6.158, 5.568, 11.775], [9.819, 9.587, 14.208], [4.617, 9.996, 6.248], [5.6, 1.878, 5.733], [1.66, 4.864, 8.514], [2.139, 3.711, 7.482], [1.897, 6.58, 11.849], [6.734, 8.817, 11.824], [6.61, 3.969, 11.75], [2.502, 9.428, 9.22], [7.954, 4.515, 5.991], [5.368, 6.171, 10.484], [3.749, 8.804, 8.428], [10.024, 2.492, 7.413], [2.183, 3.877, 5.861], [4.486, 5.045, 9.747], [4.959, 3.397, 7.807], [9.866, 7.974, 14.174], [9.522, 3.454, 11.408], [3.728, 3.622, 5.431], [8.817, 10.15, 6.128], [9.662, 0.844, 5.396], [1.021, 2.878, 5.265], [1.15, 9.013, 8.426], [6.545, 3.584, 10.148], [6.517, 6.581, 9.424], [2.187, 6.271, 7.919], [0.066, 4.666, 11.705], [4.568, 0.914, 9.426], [5.723, 0.973, 8.206], [9.508, 8.426, 9.83], [3.018, 0.473, 9.172], [6.803, 7.678, 8.278], [1.872, 5.429, 5.452], [10.202, 9.527, 8.91], [5.679, 7.827, 7.109], [5.293, 0.036, 10.587], [5.149, 3.364, 6.179], [10.038, 2.383, 5.785], [9.385, 9.998, 7.629], [8.171, 4.303, 7.607], [5.798, 0.552, 6.624], [4.297, 2.388, 10.03], [9.48, 3.697, 8.355], [8.848, 3.365, 5.245], [9.845, 1.976, 11.982], [4.233, 8.568, 6.914], [6.77, 9.826, 10.546], [9.219, 3.208, 9.849], [7.244, 10.468, 6.244], [8.555, 5.945, 5.475], [9.135, 7.288, 6.194], [2.432, 4.128, 12.748], [5.107, 3.608, 9.38], [8.223, 7.359, 7.553], [0.26, 7.228, 6.372], [1.817, 6.752, 6.407], [8.934, 8.699, 5.393], [9.503, 0.498, 11.313], [0.964, 1.341, 22.319], [4.395, 8.22, 18.197], [3.558, 3.091, 21.234], [9.934, 8.131, 18.568], [8.806, 6.591, 21.21], [5.353, 6.47, 17.247], [2.442, 4.84, 20.938], [8.234, 5.617, 16.42], [7.687, 4.842, 20.926], [3.083, 1.4, 18.395], [4.929, 3.095, 22.707], [7.371, 10.085, 22.744], [6.223, 1.339, 22.33], [3.733, 10.085, 19.062], [3.559, 6.593, 21.231], [6.453, 2.321, 19.064], [8.804, 10.091, 21.21], [2.115, 3.088, 22.755], [0.454, 6.364, 18.273], [2.776, 4.788, 17.066], [6.594, 1.117, 17.634], [6.224, 4.841, 22.327], [10.173, 3.09, 22.686], [0.968, 4.838, 22.32], [6.212, 8.889, 17.471], [1.236, 0.542, 18.103], [3.322, 6.565, 19.11], [4.968, 1.347, 20.748], [4.969, 8.341, 20.747], [7.372, 6.591, 22.741], [2.114, 6.591, 22.747], [10.433, 3.918, 17.755], [7.688, 8.34, 20.923], [10.216, 1.344, 20.729], [3.133, 1.138, 16.478], [8.556, 2.894, 19.184], [10.216, 8.345, 20.731], [5.851, 3.048, 12.76], [8.963, 10.01, 19.01], [6.225, 8.338, 22.325], [4.792, 4.518, 17.263], [7.372, 3.092, 22.743], [0.967, 8.342, 22.318], [6.41, 7.748, 14.604], [3.557, 10.094, 21.23], [4.928, 10.094, 22.702], [8.646, 8.282, 17.01], [2.113, 10.091, 22.751], [1.85, 9.994, 16.382], [8.579, 6.607, 19.132], [6.998, 7.272, 16.382], [6.696, 4.095, 18.154], [10.174, 6.592, 22.685], [4.928, 6.592, 22.707], [1.82, 2.927, 19.081], [5.475, 8.99, 13.416], [3.311, 8.631, 16.632], [1.773, 4.998, 18.72], [4.477, 2.922, 18.724], [8.664, 4.857, 18.168], [8.805, 3.092, 21.211], [10.374, 1.996, 18.502], [2.44, 1.343, 20.936], [10.216, 4.839, 20.733], [9.288, 1.36, 17.009], [2.443, 8.344, 20.937], [4.966, 4.846, 20.748], [0.668, 8.644, 17.149], [10.172, 10.097, 22.684], [7.687, 1.34, 20.932], [9.658, 9.996, 12.588], [8.064, 10.264, 17.15], [0.774, 6.452, 15.58], [8.555, 10.197, 15.083], [5.21, 3.631, 15.672], [5.504, 0.251, 14.065], [9.002, 7.177, 11.788], [7.224, 2.196, 14.727], [3.669, 2.341, 13.959], [0.768, 10.191, 14.732]]}, "structure_after_r2SCAN": {"cell_angstrom": [10.5, 10.5, 28.0], "elements": "O O O O O Si Si O O O O O O O Si O O Si O O O Si Si Si Si O O Si O O O Si O Si O O O O O O O Si O O O Si O Si O O Si Si O O Si O Si O O Si Si O O O Si O Si O O Si O Si Hf Hf Hf Hf Hf O O O O Hf O O Hf O Hf Hf Hf O O O O Hf O Hf O O O O O O O O O O O O O O O Hf Hf O Hf O Hf O O O Hf O Hf O O O O Hf O Hf O Hf Hf Hf O O O O O O O O O Hf Ba O O O Ba Ba Ba O", "tags": "11101111001111100001111010001011000001101101100001000001001011000110000121212121212221212211122211122221221121121221221211112211111121221221221111111111", "positions_angstrom": [[3.509, 8.289, 13.187], [2.414, 8.891, 10.763], [2.068, 4.495, 10.019], [6.349, 4.383, 5.727], [6.847, 9.067, 9.117], [3.028, 7.746, 11.725], [1.859, 4.841, 11.582], [4.405, 7.27, 11.003], [3.03, 7.819, 6.079], [0.044, 4.913, 8.458], [10.422, 0.356, 9.894], [8.321, 4.102, 12.035], [7.937, 0.264, 10.951], [6.152, 5.436, 11.764], [10.253, 9.132, 13.801], [4.617, 9.996, 6.248], [5.6, 1.878, 5.733], [1.66, 4.864, 8.514], [2.139, 3.711, 7.482], [1.982, 6.483, 11.8], [6.643, 8.584, 11.764], [6.742, 3.889, 11.623], [2.505, 9.424, 9.229], [7.954, 4.515, 5.991], [5.395, 6.134, 10.496], [3.749, 8.804, 8.428], [10.024, 2.492, 7.413], [2.183, 3.877, 5.861], [4.497, 5.029, 9.748], [4.959, 3.397, 7.807], [10.38, 7.536, 13.647], [9.62, 3.359, 11.405], [3.728, 3.622, 5.431], [8.817, 10.15, 6.128], [9.662, 0.844, 5.396], [1.021, 2.878, 5.265], [1.15, 9.013, 8.426], [6.639, 3.62, 9.999], [6.525, 6.568, 9.422], [2.187, 6.271, 7.919], [0.246, 4.458, 11.8], [4.6, 0.898, 9.447], [5.723, 0.973, 8.206], [9.5, 8.436, 9.811], [3.036, 0.469, 9.222], [6.803, 7.678, 8.278], [1.872, 5.429, 5.452], [10.202, 9.527, 8.91], [5.679, 7.827, 7.109], [5.304, 0.01, 10.603], [5.149, 3.364, 6.179], [10.038, 2.383, 5.785], [9.385, 9.998, 7.629], [8.171, 4.303, 7.607], [5.798, 0.552, 6.624], [4.372, 2.381, 10.061], [9.48, 3.697, 8.355], [8.848, 3.365, 5.245], [9.767, 1.856, 12.007], [4.233, 8.568, 6.914], [6.732, 9.709, 10.607], [9.327, 3.15, 9.845], [7.244, 10.468, 6.244], [8.555, 5.945, 5.475], [9.135, 7.288, 6.194], [2.646, 4.141, 12.749], [5.142, 3.606, 9.363], [8.223, 7.359, 7.553], [0.26, 7.228, 6.372], [1.817, 6.752, 6.407], [8.934, 8.699, 5.393], [9.54, 0.373, 11.246], [1.8, 0.7, 21.563], [5.238, 7.618, 17.478], [4.395, 2.45, 20.478], [10.872, 7.512, 17.795], [9.643, 5.95, 20.455], [6.209, 5.932, 16.593], [3.278, 4.198, 20.183], [9.057, 5.003, 15.712], [8.523, 4.2, 20.17], [3.8, 0.756, 17.667], [5.766, 2.454, 21.952], [8.208, 9.444, 21.988], [7.06, 0.698, 21.574], [4.483, 9.437, 18.31], [4.396, 5.951, 20.475], [7.188, 1.79, 18.422], [9.641, 9.449, 20.454], [2.952, 2.447, 21.999], [1.041, 5.565, 17.478], [3.457, 4.13, 16.378], [7.228, 0.541, 17.046], [7.06, 4.199, 21.572], [11.01, 2.449, 21.93], [1.804, 4.197, 21.565], [7.125, 8.266, 16.996], [1.976, -0.178, 17.316], [4.159, 5.919, 18.33], [5.805, 0.706, 19.993], [5.805, 7.7, 19.991], [8.209, 5.95, 21.986], [2.951, 5.95, 21.992], [11.198, 3.196, 16.988], [8.524, 7.699, 20.167], [11.052, 0.703, 19.973], [3.8, 0.54, 15.757], [9.328, 2.292, 18.458], [11.053, 7.704, 19.975], [6.152, 2.742, 12.49], [9.88, 9.428, 18.319], [7.062, 7.697, 21.57], [5.484, 4.056, 16.798], [8.208, 2.451, 21.988], [1.804, 7.701, 21.563], [7.073, 7.202, 14.137], [4.393, 9.453, 20.474], [5.764, 9.453, 21.946], [9.604, 7.759, 16.318], [2.95, 9.45, 21.996], [2.681, 9.304, 15.571], [9.353, 6.048, 18.385], [7.895, 6.691, 15.792], [7.45, 3.532, 17.491], [11.011, 5.951, 21.929], [5.764, 5.951, 21.951], [2.494, 2.214, 18.343], [5.634, 8.512, 13.578], [4.536, 8.201, 15.687], [2.412, 4.246, 17.983], [5.142, 2.344, 18.155], [9.512, 4.26, 17.469], [9.641, 2.45, 20.455], [11.092, 1.251, 17.752], [3.277, 0.702, 20.18], [11.052, 4.198, 19.977], [9.888, 0.793, 16.318], [3.279, 7.703, 20.182], [5.803, 4.204, 19.992], [1.884, 7.768, 16.523], [11.008, 9.455, 21.928], [8.524, 0.699, 20.177], [10.018, 9.777, 12.313], [8.712, 9.663, 16.622], [1.426, 5.692, 14.726], [8.895, 9.605, 14.606], [5.802, 3.052, 15.273], [5.911, -0.194, 13.909], [8.856, 6.976, 11.648], [7.732, 1.665, 14.302], [4.042, 2.085, 13.599], [1.138, 9.764, 14.395]]}, "run_times": ["melt and quench of 2 cells with the learned potential PET-MAD, 64 runs (152 atoms): 2,449 to 5,325 s each on 4 vCPUs (AMD EPYC, Intel Xeon).", "r²SCAN relaxation, 127 runs (152 atoms): 85 to 1,193 s each on 16 vCPUs (AMD EPYC, Intel Xeon).", "HSE06 single point, 4 runs (152 atoms): 328 to 542 s each on 16 vCPUs (AMD EPYC)."]}